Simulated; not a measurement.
{"capacitor": "A film of polar (Pca2₁) HfO₂ (111), 6 cation planes thick, at the polar bulk's lattice, between V(111) electrodes", "model": "It's a periodic stack at 0 K, which starts as one domain with abrupt, coherent interfaces, though the search may move their outermost anions. One slab of the electrode joins the film's top to the next image's bottom, which shorts the capacitor. The cell's area is 44.9 Å², each plane has 4 of the film's cations, and the electrodes are strained onto it. Unless a change is named, the film starts stoichiometric, with each face ending in a whole plane of O, one for each outermost cation. Its polar axis is at about 55° to its normal. Polarisation is counted from the cubic fluorite's, with every O kept between its two planes of cations.", "method": "Plane-wave PAW DFT in VASP 6.6.1 at 520 eV, with 4 irreducible k-points, Gaussian smearing of 0.15 eV and no spin. For each face the learned potential PET-MAD proposed structures, from a basin-hopping search of the registry and the outermost atoms' places, at one orientation of the electrode. Where it found several low ones, they were ranked by three DFT steps each, in a film of 4 cation planes whose middle was held as in the bulk. The whole stack's atoms and its third cell vector were then relaxed in r²SCAN+rVV10, with PET-MAD proposing the steps. Every other method is a single point on that structure. A barrier is the distance from the Fermi level to the film's band edge, extrapolated to its outermost cations along the straight line of the electrostatic potential at its middle's atoms, whose slope is the field. In a polar (001) fluorite that line is fitted with a tail from each face, which falls to 31% a plane, so its field is the one that the middle would have without the faces' distortions. r²SCAN+rVV10's edges are those of a crystal that repeats the film's middle, on a Γ-centred mesh and without spin–orbit coupling. Each other method's edges are those, moved by its difference from r²SCAN+rVV10 in the bulk. r²SCAN+rVV10, PBEsol, LDA and RPBE, whose gaps are too small, are each self-consistent in the whole stack. The values with HSE06's edges keep r²SCAN+rVV10's potential and Fermi level in the stack. The polarisation is the Berry phase of the crystal that repeats the middle, and the displacement field adds the electrons' response to the film's field, by PBEsol's optical permittivity. A layer's offset is null where it lacks a fifth or more of the bulk's anions. A contact is a pair within 1.2 times the sum of its covalent radii, and isn't a bond where anions lie between two metals.", "known_errors": "These ideal interfaces miss our marks against measured ones, which are rough, oxidised and full of defects. Our 52 barriers with HSE06's edges are a mean of 0.6 eV (28%) off, counting three that we couldn't calculate as wholly wrong, and their changes between electrodes 0.47 eV (94%), with 71% of signs right. In GaN the Fermi level always came out too near the valence band, by up to 1.2 eV. In our own tests, HSE06 in the whole stack differed from its edges alone by a mean of 0.15 eV, and by up to 0.7 (25%). An electrode twice as thick moved two stacks' barriers by up to 0.07 eV (3%), and Quantum ESPRESSO matched VASP's PBEsol barriers to a mean of 0.01 eV (under 1%). The barriers' changes on switching also miss our mark. Eight are a mean of 0.7 eV (130%) from measured ones, which is worse than guessing no change. SrRuO₃'s screening length on BaTiO₃ is 2.1 and 3.4 times two measured ones. An electrode twice as thick moved two stacks' changes by 0.05 eV (14 and 10%). Faces of nearly the same energy can have very different barriers, and the search can miss a lower one. Between HfO₂, Hf₀.₅Zr₀.₅O₂ and ZrO₂ on one electrode, beyond the usual shift between those films, 30% of the barriers differed by over 0.25 eV (14% of their mean), and the worst by 2.5 eV, which can reverse the change on switching. So such a difference may come from the face that was found, and not from the film or electrode.", "numerical_checks": "The relaxation took 5 DFT points, and left a largest force of 0.023 eV/Å. A single point with spin gave no converged result. A finer k-mesh moves PBEsol's barriers by up to 0.043 eV (1.0% of its gap), and the voltage across the film from 0.149 to 0.149 V (by 0%).", "the_film's_bulk": {"lattice": "stress-free", "atoms_in_its_cell": 12, "that_cell's_r²SCAN+rVV10_edges_A": [5.221, 5.012, 5.035], "angles_deg": [90.0, 90.0, 90.0], "gaps_eV": {"r²SCAN+rVV10": 4.95, "PBEsol": 4.36, "LDA": 4.28, "RPBE": 4.54, "TASK": 5.82, "HSE06": 6.12}, "the_polar_phase's_r²SCAN+rVV10_polarisation_across_the_film_uC_per_cm2": 32.0, "its_PBEsol_optical_permittivity": 5.09}, "the_electrodes": {"crystal": "bcc V", "face": "V(111)", "r²SCAN+rVV10_bulk_a_b_c_A": [2.979, 2.979, 2.979], "principal_strains_to_fit_the_film_percent": [-0.1, -2.6], "atomic_planes": 10, "atoms_in_its_first_plane": {"V": 3}}, "on_switching": {"about": "The downward state is the upward one inverted. Each polarity has its own lowest interfaces, so these include any change in their bonding or registry, which a real electrode may not follow. The effective screening length is ε₀ times the barrier's change over the displacement field's, and is negative where that bonding outweighs the imperfect screening.", "either_electrode": {"electron_barrier_with_the_polarisation_pointing_away_less_towards_it_eV": {"r²SCAN+rVV10": -0.18, "PBEsol": -0.15, "LDA": -0.15, "RPBE": -0.16, "the_methods_agree_in_sign": "yes", "PBEsol_on_a_finer_k-mesh": -0.15}, "r²SCAN+rVV10_effective_screening_length_A": -0.024}}, "polarised_upwards": {"outcome": "It stays polar, with 104% of the bulk's polarisation across its middle.", "between_the_outermost_cation_planes_A": 14.71, "barriers_at_the_bottom_and_top_eV": {"HSE06's edges on r²SCAN+rVV10's line-up": {"for_electrons": [1.7, 1.88], "for_holes": [4.42, 4.24]}, "r²SCAN+rVV10": {"for_electrons": [1.27, 1.45], "for_holes": [3.67, 3.49]}, "PBEsol": {"for_electrons": [1.12, 1.27], "for_holes": [3.24, 3.09]}, "LDA": {"for_electrons": [1.02, 1.16], "for_holes": [3.26, 3.11]}, "RPBE": {"for_electrons": [1.18, 1.34], "for_holes": [3.36, 3.2]}, "PBEsol_on_a_finer_k-mesh": {"for_electrons": [1.08, 1.23], "for_holes": [3.28, 3.13]}}, "upward_field_in_the_film_MV_per_cm": {"r²SCAN+rVV10": 1.2, "PBEsol": 1.0, "LDA": 1.0, "RPBE": 1.1}, "r²SCAN+rVV10_in_the_middle": {"upward_polarisation_of_its_structure_at_no_field_uC_per_cm2": 33.3, "upward_displacement_field_uC_per_cm2": 33.9, "strain_across_the_film_percent": 0.2}, "r²SCAN+rVV10_cation_planes_from_the_bottom": {"height_A": [0.0, 2.94, 5.88, 8.82, 11.75, 14.71], "cations'_offset_above_their_layer's_anions_A": [0.17, 0.18, 0.18, 0.18, 0.17, 0.18], "that_offset_in_the_bulk_A": [0.17, 0.17, 0.17, 0.17, 0.17, 0.17], "states_at_the_Fermi_level_per_eV_and_cation": [0.11, 0.0051, 0.0003, 0.00034, 0.0072, 0.13], "cations'_mean_Bader_charge_e": [2.49, 2.66, 2.66, 2.66, 2.66, 2.37]}, "r²SCAN+rVV10_interfaces": {"bottom": {"outermost_cations_to_the_electrode's_first_plane_A": 2.38, "that_plane's_buckling_A": 0.3, "outermost_non-metals'_heights_beyond_those_cations_A": {"O": [0.44, 0.68, 1.06, 1.28]}, "contacts_from_the_film_to_the_electrode": [{"pair": "O–V", "per_nm2": 15.6, "shortest_and_mean_A": [1.94, 2.05]}, {"pair": "Hf–V", "per_nm2": 40.1, "shortest_and_mean_A": [2.77, 3.43]}], "Bader_charge_of_the_electrode's_nearer_half_e_per_nm2": 3.15, "outermost_non-metals'_mean_Bader_charges_e": {"O": -1.35}, "search": "PET-MAD relaxed 192 structures, and DFT tried 4. In J/m² over the chosen one they had 0.00, 0.12, 0.07, 0.20 in r²SCAN+rVV10, roughly, and 0.00, 0.15, 0.17, 0.22 on PET-MAD."}, "top": {"outermost_cations_to_the_electrode's_first_plane_A": 2.3, "that_plane's_buckling_A": 0.36, "outermost_non-metals'_heights_beyond_those_cations_A": {"O": [0.09, 0.45, 0.71, 1.03]}, "contacts_from_the_film_to_the_electrode": [{"pair": "O–V", "per_nm2": 11.1, "shortest_and_mean_A": [1.89, 2.01]}, {"pair": "Hf–V", "per_nm2": 40.1, "shortest_and_mean_A": [2.76, 3.39]}], "Bader_charge_of_the_electrode's_nearer_half_e_per_nm2": 1.42, "outermost_non-metals'_mean_Bader_charges_e": {"O": -1.36}, "search": "PET-MAD relaxed 192 structures, and DFT tried 4. In J/m² over the chosen one they had 0.11, 0.07, 0.00, 0.09 in r²SCAN+rVV10, roughly, and -0.03, -0.00, 0.00, 0.04 on PET-MAD."}}, "r²SCAN+rVV10_structure": {"formula": "O48Hf24V30", "cell_A": [[-3.471, 6.199, 0.0], [-7.237, 0.0, 0.0], [-2.624, 1.004, 27.038]], "only_these_atoms_are_printed": "those from 0.7 Å inside the outermost cations' planes to 3.7 Å outside", "atoms_x_y_z_A": "V -5.41 3.23 -3.37; V -8.75 5.32 -3.01; V -1.71 1.34 -2.89; V -3.27 3.64 -2.57; V -6.35 1.37 -2.31; V -6.15 5.12 -2.27; O -7.93 4.73 -1.28; O -0.93 1.60 -1.06; O -3.32 4.09 -0.68; O -5.63 1.20 -0.44; O -5.56 5.25 -0.27; Hf -3.56 6.07 -0.19; Hf -5.11 3.14 0.04; Hf -3.91 0.05 0.05; Hf -8.82 3.21 0.10; O -3.34 1.97 0.54; O -5.02 5.47 14.03; Hf -6.78 4.24 14.55; Hf -3.28 4.30 14.63; Hf -0.94 1.18 14.76; O -8.66 3.37 14.80; Hf -4.78 1.38 14.89; O -6.44 0.03 15.16; O -5.01 3.48 15.41; O -2.82 1.33 15.74; V -1.83 2.78 16.82; V -9.42 6.17 17.03; V -5.41 4.05 17.18; V -3.21 0.29 17.42; V -6.88 2.20 17.77; V -3.15 4.31 18.06"}}, "notes_on_the_results": {"doubts": ["In this stack, the bottom electrode's plane 1, counted from the film, rearranged, with atoms 0.4 Å (rms) from its crystal's sites.", "In this stack, the top electrode's plane 1, counted from the film, rearranged, with atoms 0.4 Å (rms) from its crystal's sites."]}, "run_times": ["r²SCAN+rVV10 relaxation of the film's bulk crystal in VASP (12 atoms): 676 s on 32 vCPUs (AMD EPYC).", "r²SCAN+rVV10, PBEsol, LDA, RPBE, TASK band edges of the film's bulk crystal in VASP (12 atoms): 71 s on 32 vCPUs (AMD EPYC).", "HSE06 band edges of the film's bulk crystal in VASP (12 atoms): 1,942 s on 32 vCPUs (AMD EPYC).", "r²SCAN+rVV10 Berry phases and PBEsol optical permittivity of the film's bulk crystal in VASP (12 atoms): 841 s on 32 vCPUs (AMD EPYC).", "r²SCAN+rVV10 relaxation of an electrode's bulk crystal in VASP (2 atoms): 310 s on 16 vCPUs (AMD EPYC).", "search for an interface's structure with the learned potential PET-MAD, 2 runs (66 atoms): 232 to 396 s each on 32 vCPUs (AMD EPYC).", "first relaxation of a capacitor with the learned potential PET-MAD, 8 runs (78 to 102 atoms): 10 to 46 s each on 8 vCPUs (AMD EPYC, Intel Xeon).", "r²SCAN+rVV10 relaxation of a capacitor in VASP, with steps from PET-MAD, 8 runs (78 to 102 atoms): 1,138 to 1,880 s each on 32 vCPUs (AMD EPYC, Intel Xeon).", "r²SCAN+rVV10 single point of a capacitor in VASP, with Bader charges by critic2 (102 atoms): 903 s on 32 vCPUs (AMD EPYC).", "PBEsol, LDA, RPBE single points of a capacitor in VASP (102 atoms): 1,291 s on 32 vCPUs (AMD EPYC).", "PBEsol single point of a capacitor in VASP (102 atoms): 804 s on 32 vCPUs (Intel Xeon).", "r²SCAN+rVV10 single point of a capacitor with spin in VASP (102 atoms): 1,629 s on 32 vCPUs (AMD EPYC).", "r²SCAN+rVV10 single point of a capacitor with spin in VASP, with no result: 8,152 s on 32 vCPUs (AMD EPYC).", "single points of a capacitor in VASP, with no result: 1,489 s on 32 vCPUs (AMD EPYC).", "r²SCAN+rVV10 band edges and Berry phase of a crystal that repeats the film's middle in VASP (12 atoms): 74 s on 32 vCPUs (AMD EPYC)."]}